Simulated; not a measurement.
{"material": "amorphous Ge₂₂Sb₁₃S₄₄Se₂₁", "family": "selector and phase-change alloys", "design": {"base": "S", "second": "Ge", "second_percent": 22, "third": "Se", "third_percent": 21, "fourth": "Sb", "fourth_percent": 13}, "nominal_atomic_percent": {"Ge": 22.0, "S": 44.0, "Sb": 13.0, "Se": 21.0}, "method": "One cell of this glass, which learned potentials quenched from the melt and DFT then relaxed. One cell's values scatter about the glass's. The melts were cooled under a load, which was chosen to bring six trial glasses near their measured densities. So fast a quench leaves more disorder than a real glass has, and the composition may really crystallise or unmix. VASP then calculated the cells in r²SCAN+rVV10 at one k-point, without spin. A cell counts as relaxed if no force is over 0.15 eV/Å. A learned potential proposes how the ions follow a strain or a field, and directions in which it slides are pinned. That can leave one cell's modulus a fifth too high. The moduli are Voigt's averages, an upper bound. Neighbours are counted within 0.4 Å of the sum of their covalent radii but not across four-membered rings, and their means are over the atoms. The mean bond length averages each kind of bond's median. The formation energy is from the elements' crystals and molecules, whose runs had their own cutoff and k-meshes, with no correction. The electrons' responses are plain r²SCAN's. The spectrum is of independent electrons on a finer mesh, with the empty bands raised by HSE06's shift. Tauc's line is fitted where α is 100,000 to 400,000 per cm. The index is at 1550 nm, from that spectrum alone. The index leaves out the defects' absorption, below the Tauc gap or under 0.25 eV in r²SCAN. A nearly gapless cell's index can be a fifth from the others'.", "check_against_measurements": {"summary": "Against measurements on chalcogenide films and glasses, this method's mean error, and its root-mean-square error in a change, were: density 3% low and 4% (32 cases, and 1 with no value); Young's modulus 14% low and 20% (32 cases); index 7% high and 11% (18 cases); dielectric constant κ 4% high and 24% (8 cases, and 2 with no value); Tauc gap 22% low and 29% (27 cases). Over amorphous materials of all sorts, they were 1% high and 2% for 50 bond lengths, and 1% high and 13% for 53 coordination numbers. Between like materials the Tauc gap did no better than predicting no change. There were too few cases to judge dielectric constant κ. No formation energy or thermal conductivity was compared.", "properties": {"density": {"bar": "met", "least_change_taken_as_resolved": "10%"}, "Young's modulus": {"bar": "missed, with an error in a change of 20%, against a bar of 13% and 44% for predicting no change", "least_change_taken_as_resolved": "22%"}, "refractive index": {"bar": "missed, with an error in a change of 11%, against a bar of 3.5% and 22% for predicting no change", "least_change_taken_as_resolved": "13%"}, "mean bond length": {"bar": "missed, with an error in a change of 2.7% among films, against a bar of 2% and 22% for predicting no change", "least_change_taken_as_resolved": "4%"}, "mean coordination number": {"bar": "missed, with an error in a change of 13% (15% among films), against a bar of 10% and 69% for predicting no change", "least_change_taken_as_resolved": "17%"}}, "failed": {"Tauc gap, between like materials": "an error in a change of 29%, against a bar of 9% and 24% for predicting no change"}}, "atoms_in_the_cell": {"Ge": 22, "S": 44, "Sb": 12, "Se": 21}, "density_g_per_cm3": 3.614, "youngs_modulus_gpa": 19.419, "mean_coordination": 2.566, "mean_bond_length_angstrom": 2.347, "formation_energy_ev_per_atom": -0.24, "static_dielectric_constant": 9.161, "refractive_index": 2.388, "tauc_gap_ev": 2.011, "bulk_modulus_gpa": 14.577, "shear_modulus_gpa": 7.598, "electronic_dielectric_constant": 5.678, "hse06_gap_between_levels_at_gamma_ev": 1.961, "failures": [], "structure_from_the_learned_potential": {"cubic_cell_side_angstrom": 14.034, "positions_angstrom": {"Ge": [[12.872, 10.722, 13.89], [4.538, 13.376, 12.866], [7.677, 0.06, 4.541], [7.4, 13.906, 10.927], [9.199, 6.406, 2.467], [10.511, 3.178, 1.35], [7.017, 3.74, 0.617], [2.008, 11.865, 6.803], [6.718, 1.295, 7.565], [10.761, 7.963, 5.298], [13.966, 2.721, 5.887], [12.539, 2.683, 12.616], [0.133, 7.29, 10.099], [9.238, 6.439, 8.16], [12.538, 7.554, 1.981], [3.846, 4.101, 2.211], [12.78, 0.152, 0.955], [4.517, 9.628, 5.972], [6.346, 10.512, 11.186], [5.317, 2.697, 4.889], [7.042, 8.492, 8.123], [2.378, 1.137, 5.742]], "S": [[13.664, 5.693, 1.605], [7.955, 11.811, 10.275], [0.648, 3.061, 12.945], [6.715, 13.81, 13.064], [10.626, 9.894, 6.402], [6.73, 13.429, 6.437], [11.903, 0.54, 13.001], [12.385, 8.362, 9.343], [5.15, 2.832, 7.098], [10.877, 6.182, 6.648], [7.116, 9.276, 12.862], [0.396, 0.828, 4.746], [4.058, 10.843, 3.989], [8.67, 2.316, 7.655], [9.735, 13.326, 4.232], [8.903, 10.626, 1.613], [9.109, 8.548, 8.946], [8.616, 2.181, 0.709], [8.848, 7.816, 4.152], [3.571, 9.448, 0.29], [12.694, 8.096, 4.157], [9.113, 1.275, 11.005], [4.032, 0.958, 4.266], [11.587, 12.964, 9.051], [12.47, 2.406, 7.459], [4.726, 4.723, 4.177], [6.707, 13.236, 2.74], [12.04, 2.831, 10.495], [11.267, 4.237, 13.583], [3.413, 5.023, 11.172], [13.857, 9.011, 0.924], [1.803, 3.332, 2.558], [5.612, 8.857, 9.801], [6.464, 4.113, 12.516], [3.502, 1.193, 12.18], [3.811, 10.93, 7.634], [2.405, 13.943, 7.592], [0.804, 5.62, 8.776], [13.119, 4.394, 4.776], [11.261, 13.208, 7.047], [13.517, 13.468, 9.489], [0.959, 0.236, 1.017], [2.008, 3.191, 6.552], [12.187, 12.111, 1.552]], "Sb": [[0.996, 5.396, 3.627], [3.656, 8.383, 2.557], [12.385, 11.446, 5.67], [8.014, 3.224, 9.848], [9.039, 13.028, 1.855], [11.257, 7.853, 11.474], [5.058, 6.156, 12.527], [13.958, 1.892, 9.326], [2.054, 11.252, 0.968], [1.135, 0.652, 12.583], [6.543, 10.614, 0.874], [3.104, 6.452, 9.103]], "Se": [[3.923, 13.065, 1.061], [2.103, 8.581, 10.172], [3.545, 6.035, 0.809], [7.082, 5.966, 1.498], [10.258, 4.51, 3.296], [0.071, 10.693, 7.476], [11.962, 1.713, 2.517], [4.207, 11.57, 11.364], [5.654, 0.791, 9.629], [0.812, 11.366, 12.705], [2.075, 11.825, 4.396], [3.718, 7.538, 5.738], [6.874, 9.945, 6.289], [13.416, 6.622, 12.226], [7.587, 2.42, 4.322], [10.477, 7.591, 0.852], [6.196, 8.778, 2.724], [6.967, 6.199, 7.472], [9.985, 4.996, 9.86], [11.14, 10.386, 12.405], [5.171, 2.4, 1.319]]}}, "structure_relaxed_by_dft": {"cubic_cell_side_angstrom": 14.121, "positions_angstrom": {"Ge": [[12.92, 10.769, 14.013], [4.522, 13.446, 12.918], [7.659, 0.013, 4.573], [7.388, 14.062, 10.992], [9.286, 6.416, 2.534], [10.565, 3.14, 1.443], [7.105, 3.766, 0.676], [1.989, 11.765, 6.816], [6.713, 1.304, 7.608], [10.862, 8.11, 5.281], [14.093, 2.786, 5.976], [12.544, 2.638, 12.748], [0.105, 7.36, 10.301], [9.322, 6.514, 8.131], [12.606, 7.596, 1.955], [3.878, 4.08, 2.199], [12.84, 0.106, 1.056], [4.553, 9.61, 5.924], [6.383, 10.633, 11.213], [5.272, 2.608, 4.887], [7.084, 8.572, 8.135], [2.378, 1.022, 5.822]], "S": [[13.717, 5.718, 1.571], [7.951, 11.978, 10.291], [0.581, 3.005, 13.008], [6.691, 13.947, 13.128], [10.699, 10.038, 6.394], [6.711, 13.507, 6.495], [11.93, 0.495, 13.188], [12.471, 8.444, 9.471], [5.121, 2.806, 7.099], [10.998, 6.323, 6.639], [7.204, 9.426, 12.892], [0.318, 0.768, 4.978], [4.056, 10.983, 4.087], [8.677, 2.317, 7.683], [9.715, 13.341, 4.301], [8.933, 10.715, 1.599], [9.169, 8.639, 8.91], [8.661, 2.159, 0.779], [8.931, 7.909, 4.156], [3.667, 9.501, 0.209], [12.786, 8.222, 4.109], [9.133, 1.301, 11.056], [3.935, 0.935, 4.207], [11.938, 13.315, 9.089], [12.582, 2.81, 7.575], [4.729, 4.658, 4.188], [6.714, 13.32, 2.734], [11.97, 2.684, 10.636], [11.302, 4.199, 13.747], [3.862, 5.151, 11.002], [13.93, 8.988, 0.804], [1.813, 3.33, 2.502], [5.688, 8.907, 9.872], [6.611, 4.184, 12.637], [3.42, 1.153, 12.273], [3.477, 10.401, 7.726], [2.837, 13.745, 7.488], [0.932, 5.866, 8.864], [13.322, 4.446, 4.774], [11.354, 13.461, 7.148], [13.896, 13.908, 9.276], [0.93, 0.202, 1.086], [2.06, 3.067, 6.708], [12.245, 12.128, 1.629]], "Sb": [[1.05, 5.428, 3.528], [3.735, 8.403, 2.52], [12.442, 11.662, 5.758], [8.09, 3.284, 9.861], [9.076, 13.111, 1.89], [11.21, 7.903, 11.521], [5.261, 6.24, 12.646], [14.064, 2.281, 9.448], [2.101, 11.227, 0.956], [1.052, 0.559, 12.709], [6.566, 10.704, 0.84], [3.172, 6.857, 9.273]], "Se": [[3.89, 13.106, 1.022], [2.039, 8.636, 10.775], [3.607, 6.058, 0.845], [7.125, 5.965, 1.637], [10.334, 4.512, 3.374], [14.074, 10.896, 7.623], [12.003, 1.671, 2.624], [4.237, 11.671, 11.373], [5.654, 0.907, 9.707], [0.777, 11.43, 12.822], [1.917, 11.517, 4.444], [4.052, 7.447, 5.477], [6.866, 10.085, 6.35], [13.262, 6.515, 12.279], [7.555, 2.374, 4.35], [10.515, 7.584, 0.861], [6.266, 8.812, 2.626], [7.041, 6.287, 7.445], [10.16, 4.974, 9.713], [11.169, 10.407, 12.557], [5.216, 2.411, 1.264]]}}, "run_times": ["melt and quench on a learned NEP in LAMMPS, and an anneal on PET-MAD-S 1.6, 6 runs (95 to 101 atoms): 653 to 803 s each on 4 vCPUs (Intel Xeon).", "r²SCAN+rVV10 relaxation in VASP, 6 runs (95 to 101 atoms): 353 to 3,164 s each on 16 vCPUs (AMD EPYC, Intel Xeon).", "r²SCAN response to a field in VASP, 4 runs (95 to 101 atoms): 1,294 to 2,706 s each on 16 vCPUs (AMD EPYC, Intel Xeon).", "r²SCAN+rVV10 force constants in VASP, 3 runs (95 to 101 atoms): 569 to 963 s each on 16 vCPUs (AMD EPYC, Intel Xeon).", "r²SCAN+rVV10 elastic constants in VASP, 5 runs (95 to 101 atoms): 773 to 1,552 s each on 16 vCPUs (AMD EPYC, Intel Xeon).", "HSE06 levels in VASP, 4 runs (95 to 101 atoms): 130 to 666 s each on 16 vCPUs (AMD EPYC, Intel Xeon).", "r²SCAN optical spectrum in VASP, 4 runs (95 to 101 atoms): 372 to 780 s each on 16 vCPUs (AMD EPYC).", "r²SCAN+rVV10 force constants in VASP, with no result: 453 s on 16 vCPUs (Intel Xeon).", "r²SCAN+rVV10 elastic constants in VASP, with no result: 297 s on 16 vCPUs (Intel Xeon)."]}